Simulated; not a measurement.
{"formula": "Te2SeO7", "space_group": "Pmn2_1", "property": "Pockels effect", "method": {"name": "r²SCAN perturbation theory for χ⁽²⁾, the Raman tensors and the Born charges, and r²SCAN+rVV10 finite displacements for the vibrations at Γ, in a clamped cell at 0 K and at low optical frequency", "program": "The DFT code, with our own scripts for combining those by Veithen, Gonze and Ghosez's formula", "known_error": "In our tests on ten bulk crystals with gaps over 1.5 eV in r²SCAN, a main entry was typically 16% from the measured one and 0.6 to 1.3 times it, but three or four times off against films of AlN and GaN, and other entries were rougher."}, "notes": ["r is in Voigt's notation, with x, y and z along a, b and c. Symmetry gives the entries that aren't listed, and all change sign in the inverted crystal.", "Each largest value is over all polarisations of the light and directions of the field. The field's sense, which isn't given, is the one that makes r positive, and its parts' signs follow that.", "A field E changes the refractive index n by −n³rE/2.", "The values leave out spin–orbit coupling.", "The remaining notes are on the crystal's structure and ground state.", "The gap in r²SCAN+rVV10 is typically 20 to 30% too narrow, by our tests."], "structure": {"cell": {"a": 8.577, "b": 7.371, "c": 4.768}, "sites": [["Te", "4b", 0.2062, 0.1709, 0], ["Se", "2a", 0, 0.4595, 0.4315], ["O", "2a", 0, 0.103, 0.1293], ["O", "2a", 0, 0.3027, 0.6792], ["O", "2a", 0, 0.6649, 0.5561], ["O", "4b", 0.1588, 0.431, 0.2363], ["O", "4b", 0.2147, 0.9165, 0.8469]], "relaxed_in": "r²SCAN+rVV10", "starting_structure": "a calculated one from the Open Quantum Materials Database"}, "values": {"largest_r_pm_per_V": 6.57, "largest_n3r_pm_per_V": 52.9, "largest_n3r_over_the_permittivity_along_the_field_pm_per_V": 3.49, "of_the_largest_r": {"light_polarised": "at θ = 30° from z and φ = 0° from x", "field": "at θ = 41° from z and φ = 0° from x", "electrons_part_pm_per_V": 0.91, "ions_part_pm_per_V": 5.66, "clamped_permittivity_along_the_field": 15.1, "vibrations_that_give_most": [{"frequency_cm-1": 114, "part_pm_per_V": 2.25, "kinetic_energy": "37% on Te, 35% on O and 28% on Se"}, {"frequency_cm-1": 295, "part_pm_per_V": 0.93, "kinetic_energy": "87% on O"}, {"frequency_cm-1": 112, "part_pm_per_V": 0.84, "kinetic_energy": "58% on O, 24% on Se and 18% on Te"}]}, "r_pm_per_V": {"r33": 6.2, "r51": 4.99, "r23": -1.85, "r13": 1.22, "r42": -1.11}, "electrons_parts_pm_per_V": {"r33": 0.92, "r51": 0.52, "r23": -0.02, "r13": 0.53, "r42": -0.02}, "ions_parts_pm_per_V": {"r33": 5.28, "r51": 4.48, "r23": -1.83, "r13": 0.69, "r42": -1.08}, "refractive_indices_for_light_polarised": {"along a": 1.986, "along b": 2.011, "along c": 2.009}}, "ground_state": {"method": "r²SCAN+rVV10", "program": "dft", "energy_above_hull_meV_per_atom": 37, "magnetic_order": "none"}, "notes_on_the_results": {"notes": ["The electrons' response keeps r²SCAN's own gap, which is about 3.7 eV on its k-mesh, though a mesh can miss the band edges. The cell is clamped, as above its acoustic resonances, so the part that a piezoelectric strain adds is left out.", "The product n³r is largest for about the same light and field as r.", "The ratio of n³r to the clamped permittivity along the field is largest for about the same light and field as r."]}, "run_times": {"this_property": ["r²SCAN DFPT Raman tensors and χ⁽²⁾ with their ground state (20 atoms, 24 k-points, 45-point k-mesh for the density and further k-points of its own for the field's response): 80 s on 16 vCPUs (AMD EPYC).", "r²SCAN+rVV10 finite-difference Γ-point phonons with their ground state (20 atoms, 45 k-points): 2.5 min on 16 vCPUs (AMD EPYC).", "r²SCAN DFPT permittivity and Born charges with their ground state (20 atoms, 45 k-points, further k-points of its own for the field's response): 19 s on 16 vCPUs (AMD EPYC).", "Together these used 66 vCPU-minutes."]}}